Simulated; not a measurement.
{"formula": "Ir6ZnGa5", "space_group": "Immm", "property": "electric field gradients and quadrupole couplings", "method": {"name": "r²SCAN", "program": "our DFT code", "known_error": "These runs use's own PAW data, which differ from the ground state's."}, "notes": ["The gradients are for atoms at rest. Vzz is the tensor's principal value of largest size. A coupling is the size of eQVzz/h, for the isotope's tabulated quadrupole moment Q (Stone, IAEA, INDC(NDS)-0833, 2021). A site's number counts its element's sites in the structure's order.", "Spin–orbit coupling is left out, which can move the gradients at and beside Ir. In our tests it moved some heavy elements' by next to nothing, and Bi's in Bi₂Se₃ by over half."], "caution": "Some of these results are doubtful; see the notes after them.", "values": {"sites": {"Ir1": {"Vzz_1e21_V_per_m2": 2.2, "asymmetry": 0.38, "Vzz_axis": "along c", "isotope": "191Ir", "quadrupole_coupling_size_MHz": 43.5, "highest_NQR_line_MHz": 22.2}, "Ir2": {"Vzz_1e21_V_per_m2": -1.69, "asymmetry": 0.43, "Vzz_axis": "along its bonds to Ga and Zn", "isotope": "191Ir", "quadrupole_coupling_size_MHz": 33.3, "highest_NQR_line_MHz": 17.1}, "Zn": {"Vzz_1e21_V_per_m2": 0.23, "asymmetry": 0.38, "isotope": "67Zn", "quadrupole_coupling_size_MHz": 0.666, "highest_NQR_line_MHz": 0.195}, "Ga1": {"Vzz_1e21_V_per_m2": 1.55, "asymmetry": 0.57, "isotope": "69Ga", "quadrupole_coupling_size_MHz": 6.42, "highest_NQR_line_MHz": 3.38}, "Ga2": {"Vzz_1e21_V_per_m2": -0.67, "asymmetry": 0.76, "isotope": "69Ga", "quadrupole_coupling_size_MHz": 2.79, "highest_NQR_line_MHz": 1.52}, "Ga3": {"Vzz_1e21_V_per_m2": -0.18, "asymmetry": 0.43, "isotope": "69Ga", "quadrupole_coupling_size_MHz": 0.751, "highest_NQR_line_MHz": 0.387}}}, "structure": {"cell": {"a": 4.266, "b": 6.04, "c": 12.801}, "sites": [["Ir", "4g", 0, 0.2543, 0], ["Ir", "8l", 0, 0.248, 0.3316], ["Zn", "2b", 0, 0.5, 0.5], ["Ga", "2c", 0.5, 0.5, 0], ["Ga", "4i", 0, 0, 0.1632], ["Ga", "4j", 0.5, 0, 0.3329]], "relaxed_in": "r²SCAN", "starting_structure": "a calculated one from the Alexandria database"}, "ground_state": {"method": "r²SCAN", "program": "our DFT code", "energy_above_hull_meV_per_atom": 0, "magnetic_order": "none"}, "repeats": [{"of": "a calculation of field gradients", "report": ["Electric field gradients at Ir, by VASP in r²SCAN, for the crystal at rest. Vzz is the tensor's principal value of largest size, in 10²¹ V/m², and η its asymmetry. C_Q is the size of eQVzz/h, for ¹⁹¹Ir, which has spin 3/2 and Q = +816 mb. Every atom is held where it was in our DFT code's calculation of the field gradients.", "Ir1: Vzz = +1.44 along c and η = 0.22, so ¹⁹¹Ir has C_Q = 28.5 MHz and its NQR line at 14.3 MHz. A coarser mesh of k-points changes it by 15%.", "Ir2: Vzz = −0.96 at 53° to its shortest bond (to Ga) and η = 0.96, so ¹⁹¹Ir has C_Q = 19.0 MHz and its NQR line at 10.9 MHz. A coarser mesh of k-points changes it by 22%.", "Of these sites Ir1 counts, since its gradient is the largest.", "Vzz at other sites: Zn +0.21, Ga1 +1.37, Ga2 −0.60, Ga3 −0.17.", "Spin–orbit coupling is left out, which can move the gradients at and beside Ir.", "The number of sites follows from the structure, which the repeat holds, so it isn't checked.", "In our repeats of about 150 crystals, VASP's gradients of over 10²¹ V/m² at Os to Hg differed in size from those of our DFT code by a median 19%, and were the larger four times in five."]}], "notes_on_the_results": {"notes": ["At Ir1, a coarser mesh of k-points changes the gradient by 9%.", "At Ir2, a coarser mesh of k-points changes the gradient by 11%.", "By Löwdin's projections in our DFT code, Ir1's d orbitals hold 8.22 electrons, and dxy + dx²−y² − (dxz + dyz)/2 − dz² is +0.06, with z along the axis of Vzz; Ir2's d orbitals hold 8.18 electrons, and dxy + dx²−y² − (dxz + dyz)/2 − dz² is −0.05, with z along the axis of Vzz. These counts move charge from anions to cations, so they compare only between sites with like neighbours, and to about 0.03 electron. A positive imbalance makes Vzz more positive, but uneven p orbitals, which aren't counted, often outweigh it.", "The gradient at Ir1 and Ir2 is less sure than the known error says.", "At Zn, Ga1, Ga2 and Ga3, a coarser mesh of k-points may change the gradient by up to a quarter, or by 0.04 × 10²¹ V/m² where it is small.", "The remaining notes are on the crystal's structure and ground state.", "Spin–orbit coupling takes the ground state's density of states at the Fermi level from 0.15 to 0.12 per eV per atom."]}, "run_times": {"this_property": ["Our DFT code, r²SCAN single point with electric field gradients (12 atoms, 1,125 k-points): 1.9 min on 4 vCPUs (Intel Xeon).", "Our DFT code, r²SCAN single point with electric field gradients on a coarser k-mesh as a check (12 atoms, 540 k-points): 34 s on 4 vCPUs (Intel Xeon).", "Our DFT code, r²SCAN single point (12 atoms, 540 k-points): 47 s on 4 vCPUs (AMD EPYC).", "Together these used 13 vCPU-minutes."]}}